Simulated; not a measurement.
{"formula": "LaZn4Si3", "space_group": "P4/mmm", "property": "relaxed structure and formation energy", "method": {"name": "r²SCAN", "program": "dft", "known_error": "On alloys and other crystals with few anions or none in our tests, it missed measured formation enthalpies by 0.05 eV per atom and volumes by 1.5% on average. Its competing phases and elements may have used any of our builds. Put on one zero, their energies agreed within 0.13 meV per atom in nine of ten, but about one magnetic run in fifty ended in another state."}, "notes": ["A learned potential took the relaxation's first steps, and DFT finished it. No distortion of lower symmetry was looked for, except any that an order of spins or orbitals brings, so the crystal may be unstable against one.", "The hull is built from a list of measured and predicted phases of these elements, in the same method. Most of those were relaxed by a learned potential and then loosely by DFT, which in a few left the potential's cell as it was.", "The states at the Fermi level are averaged over about 0.1 eV.", "A label such as Si1 counts that element's sites, in the structure's order.", "The formation energy is relative to double hcp La, hcp Zn and diamond Si.", "Our list of phases has no other structure of this formula, so none was compared."], "values": {"formation_energy_eV_per_atom": -0.27, "energy_above_hull_meV_per_atom": 69, "cohesive_energy_eV_per_atom": 3.25, "band_gap_eV": 0.0, "states_at_fermi_level_per_eV_per_atom": 0.21, "unenhanced_sommerfeld_coefficient_mJ_per_K2_per_mol_of_atoms": 0.49, "density_g_per_cm3": 5.62, "volume_Å3_per_atom": 17.89, "magnetic_order": "none", "dimensions_of_bonding": 3, "is_polar": false, "nearest_neighbours_Å": {"Si–Si": 2.33, "Zn–Si": 2.53, "La–Zn": 3.27}, "neighbours": {"La": "8 Zn at 3.27 Å and 8 Si at 3.31 Å [2 more Si at 3.73 Å]", "Zn": "4 Si (2 at 2.53 and 2 at 2.55 Å), 5 Zn (1 at 2.61 and 4 at 3.10 Å) and 2 La at 3.27 Å", "Si1": "8 Zn at 2.55 Å [cube]", "Si2": "1 Si at 2.33 Å, 4 Zn at 2.53 Å and 4 La at 3.31 Å"}, "lowest_mixture_of_other_formulas": [{"formula": "La2Zn6Si3", "space_group": "P-62m", "share_of_atoms": 0.619, "formation_energy_eV_per_atom": -0.476, "structure_is_by_analogy": true}, {"formula": "Si", "share_of_atoms": 0.206}, {"formula": "LaZn13", "space_group": "Fm-3c", "share_of_atoms": 0.175, "formation_energy_eV_per_atom": -0.249, "structure_is_from": "the Materials Project"}], "energy_above_that_mixture_meV_per_atom": 69}, "structure": {"cell": {"a": 4.382, "c": 7.454}, "sites": [["La", "1a", 0, 0, 0], ["Zn", "4i", 0, 0.5, 0.3252], ["Si", "1b", 0, 0, 0.5], ["Si", "2h", 0.5, 0.5, 0.1565]], "relaxed_in": "r²SCAN", "before_relaxation": {"source": "a calculated one from the Alexandria database", "space_group": "P4/mmm", "cell": {"a": 4.405, "c": 7.515}, "sites": [["La", "1a", 0, 0, 0], ["Zn", "4i", 0, 0.5, 0.3241], ["Si", "1b", 0, 0, 0.5], ["Si", "2h", 0.5, 0.5, 0.1554]]}}, "notes_on_the_results": {"notes": ["No lower state came from starting with parallel spins."]}, "run_times": {"relaxation_and_ground_state": ["The learned potential PET-MAD, first guess at the structure, which DFT may not use (8 atoms): 17 s on 4 vCPUs (AMD EPYC).", "r²SCAN single point, 5 runs (8 atoms): from 5 s (216 k-points, light settings) to 10 s (216 k-points, spin-polarised, light settings) on 4 vCPUs (AMD EPYC), summing to 39 s.", "r²SCAN relaxation (8 atoms, 294 k-points, 6 steps): 13 s on 4 vCPUs (AMD EPYC).", "r²SCAN relaxation (8 atoms, 640 k-points, 4 steps): 9 s on 16 vCPUs (AMD EPYC).", "r²SCAN single point with band energies (8 atoms, 300 k-points, bands at 160 k-points): 13 s on 4 vCPUs (AMD EPYC).", "Together these used 7.9 vCPU-minutes."]}}